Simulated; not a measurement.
{"formula": "YAgSn2S4", "space_group": "P2/m", "property": "surface energy and band edges", "of": {"face": "(1 0 0)", "termination": "half a plane of AgSn, with 2 S at 1.67 Å beneath it as cut"}, "method": {"name": "r²SCAN on a slab, with HSE06 for the band edges that are marked so", "program": "dft", "known_error": "In our tests on ten faces, ionisation energies were on average 0.4 eV off in HSE06 and 0.8 in r²SCAN, and up to 1.1 and 1.7 too low (MgO), and seven faces' affinities 0.3 and 0.4 eV off on average, and up to 0.9 and 1.2; the surface energy is untested."}, "notes": ["The cut leaves half of one plane on each side, and a face that ends in a whole plane can have very different values.", "The cut breaks 10.5 Ag–S (2.82 to 2.83 Å) and 10.5 Sn–S (2.93 to 2.94 Å) bonds per nm², for the two new faces together.", "The slab is bare and stoichiometric. A learned potential (PET-OMat) chose its cut and starting positions, from which r²SCAN relaxed it, with its middle held. A reconstruction may have been missed.", "The values leave out spin–orbit coupling.", "The remaining notes are on the crystal's structure and ground state.", "r²SCAN puts Cu's and Ag's filled d levels too high, so such a compound's gap is typically 0.6 to 1.1 eV too narrow, and can close."], "structure": {"cell": {"a": 6.853, "b": 4.02, "c": 7.111, "beta": 109.16}, "sites": [["Ag", "1a", 0, 0, 0], ["Y", "1e", 0.5, 0.5, 0], ["Sn", "1f", 0, 0.5, 0.5], ["Sn", "1g", 0.5, 0, 0.5], ["S", "2m", 0.2632, 0, 0.7649], ["S", "2n", 0.2519, 0.5, 0.2365]], "relaxed_in": "r²SCAN", "starting_structure": "a calculated one from the Alexandria database", "slab": {"atoms": 48, "thickness_A": 19.4, "surface_cell": {"a": 7.11, "b": 8.04, "gamma": 90.0}}}, "values": {"surface_energy_J_per_m2": 0.22, "ionisation_energy_eV": 3.92, "electron_affinity_eV": 3.15, "ionisation_energy_hse06_eV": 4.1, "electron_affinity_hse06_eV": 2.97, "gap_at_face_eV": 0.77, "tensile_surface_stress_averaged_over_directions_N_per_m": -0.2, "outer_atoms_move_out_from_slab_middle_A": {"Ag": -0.94, "Sn": -0.24}}, "ground_state": {"method": "r²SCAN", "program": "dft", "energy_above_hull_meV_per_atom": 119, "magnetic_order": "none"}, "notes_on_the_results": {"notes": ["Another cut of this face gives 0.26 J/m²."]}, "run_times": {"this_property": ["The learned potential PET-OMat, first guess at the structure, which DFT may not use (8 atoms): 9 s on 4 vCPUs (AMD EPYC).", "The learned potential PET-OMat, screening and relaxations of candidate slabs, 3 runs (at most 128 atoms): from 68 s (1 face) to 4.8 min (14 faces) on 16 vCPUs (AMD EPYC), summing to 8.1 min.", "r²SCAN relaxation in a fixed cell, 7 runs (cell with vacuum): from 43 s (32 atoms, 12 k-points, 5 steps) to 2.9 min (32 atoms, 12 k-points, 18 steps) on 16 vCPUs (Intel Xeon), summing to 9.3 min.", "r²SCAN single point, 11 runs: from 9 s (16 atoms, 120 k-points) to 96 s (64 atoms, 16 k-points, cell with vacuum) on 16 vCPUs (Intel Xeon), summing to 7.3 min.", "r²SCAN single point, 2 runs (32 atoms, 6 k-points, cell with vacuum): 43 to 44 s each on 4 vCPUs (Intel Xeon).", "r²SCAN single point with band energies, 3 runs (16 k-points, bands at 16 k-points, cell with vacuum): from 87 s to 1.9 min (both of those: 48 atoms) on 16 vCPUs (Intel Xeon), summing to 5.1 min.", "r²SCAN single point with band energies, 2 runs (8 atoms, bands at 1 k-point): 10 s (80 k-points) and 12 s (96 k-points) on 4 vCPUs (Intel Xeon).", "HSE06 single point with band energies (8 atoms, 80 k-points, bands at 4 k-points): 21 s on 16 vCPUs (Intel Xeon).", "HSE06 single point, 4 runs: from 12 s (8 atoms, 80 k-points) to 2.3 min (32 atoms, 6 k-points, cell with vacuum) on 16 vCPUs, summing to 6.1 min.", "Together these used 9.8 vCPU-hours.", "These runs were for 4 cuts of its faces together."]}}